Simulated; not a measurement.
{"series": "Loss of cod from Rh(cod)Z as a neutral molecule, in the gas", "what_changes": "the ligand Z, which stays", "about": "These values are gathered from the members' own records, and the series may have further members that aren't given here. A pair of members is compared in the methods that have both. The methods disagree on it if two put it in opposite orders, each by more than any stated margin, and it's otherwise too close to tell if one is within that margin. Signs are counted likewise. A percentage is null where the mean size is within the margin. Agreement between methods doesn't show that they're right.", "quantities": [{"quantity": "the reaction's enthalpy at 298 K, in kJ/mol", "methods_and_checks": ["Single points, in Gaussian bases, on PBE0-D3(BJ) structures, with shared vibrational and spin–orbit terms. CCSD(T) is in a triple-zeta basis, with MP2's correction to quadruple zeta. A member may never have been made. The check that follows covers only the members that are marked as within it. On 25 measured binding enthalpies of neutral ligands (mostly CO on transition metals, and amines and ethers on group 13), ωB97M-V is off by a mean of 13 kJ/mol (12%), and misses the marks that were set beforehand."], "members": [{"member": "RhCp(cod) (Z = Cp)", "note": "ωB97M-V's reaction energy is 55 kJ/mol below CCSD(T)'s 396 (both electronic), so the main value is unsure.", "ωB97M-V": 332.6, "PBE0-D3(BJ)": 353.8, "r²SCAN-D4": 382.0, "ωB97M(2)": 398.8, "CCSD(T)": 387.7}, {"member": "Rh(MeCp)(cod) (Z = MeCp, methylcyclopentadienyl)", "note": "ωB97M-V's reaction energy is 55 kJ/mol below CCSD(T)'s 402 (both electronic), so the main value is unsure.", "ωB97M-V": 338.6, "PBE0-D3(BJ)": 358.8, "r²SCAN-D4": 385.8, "ωB97M(2)": 404.7, "CCSD(T)": 393.5}, {"member": "Rh(EtCp)(cod) (Z = EtCp, ethylcyclopentadienyl)", "note": "ωB97M-V's reaction energy is 54 kJ/mol below CCSD(T)'s 402 (both electronic), so the main value is unsure.", "ωB97M-V": 340.0, "PBE0-D3(BJ)": 359.9, "r²SCAN-D4": 386.1, "ωB97M(2)": 405.5, "CCSD(T)": 394.4}, {"member": "Rh(C5Me5)(cod) (Z = C5Me5, pentamethylcyclopentadienyl)", "ωB97M-V": 356.6, "PBE0-D3(BJ)": 373.3, "r²SCAN-D4": 395.2, "ωB97M(2)": 421.4}, {"member": "Rh(allyl)(cod) (Z = allyl, allyl)", "ωB97M-V": 275.9, "PBE0-D3(BJ)": 292.2, "r²SCAN-D4": 316.1, "ωB97M(2)": 316.2, "CCSD(T)": 300.8}, {"member": "RhCl(cod) (Z = Cl)", "note": "ωB97M-V's reaction energy is 63 kJ/mol below CCSD(T)'s 372 (both electronic), so the main value is unsure. RhCl has a degenerate ground state, whose spin–orbit lowering (about 14 kJ/mol to first order) is treated only roughly, and may be missed in part or wholly. Every method shares that error.", "ωB97M-V": 301.2, "PBE0-D3(BJ)": 331.1, "r²SCAN-D4": 371.0, "ωB97M(2)": 366.5, "CCSD(T)": 364.0}, {"member": "Rh(acac)(cod) (Z = acac, acetylacetonato)", "note": "ωB97M-V's reaction energy is 49 kJ/mol below CCSD(T)'s 408 (both electronic), so the main value is unsure. In ωB97M-V, Rh(acac) is a mixture of spins (⟨S²⟩ is 0.20, against 0.00 for a pure singlet), and its energy isn't corrected for that. In ωB97M-V the triplet of Rh(acac) is only 6 kJ/mol higher, which is too little to be sure of its spin.", "ωB97M-V": 349.4, "PBE0-D3(BJ)": 370.4, "r²SCAN-D4": 398.7, "ωB97M(2)": 401.9, "CCSD(T)": 398.3}, {"member": "Rh(hfac)(cod) (Z = hfac, hexafluoroacetylacetonato)", "note": "Without the double hybrid the functionals' values of the reaction energy still span 57 kJ/mol, and no CCSD(T) decides between them. The methods disagree on the spin of Rh(hfac): the broken-symmetry singlet (a mixture of spins, with ⟨S²⟩ = 0.31 in ωB97M-V) is lower in r²SCAN-D4 and ωB97M(2). Every value is for the triplet.", "ωB97M-V": 352.0, "PBE0-D3(BJ)": 372.9, "r²SCAN-D4": 409.2, "ωB97M(2)": 416.1}, {"member": "Rh(thd)(cod) (Z = thd, 2,2,6,6-tetramethyl-3,5-heptanedionato)", "note": "Without the double hybrid the functionals' values of the reaction energy still span 47 kJ/mol, and no CCSD(T) decides between them. In ωB97M-V, Rh(thd) is a mixture of spins (⟨S²⟩ is 0.17, against 0.00 for a pure singlet), and its energy isn't corrected for that. In ωB97M-V the triplet of Rh(thd) is only 8 kJ/mol higher, which is too little to be sure of its spin. Its own record has more doubts.", "ωB97M-V": 353.2, "PBE0-D3(BJ)": 373.2, "r²SCAN-D4": 400.2, "ωB97M(2)": 403.9}, {"member": "Rh(Me-amd)(cod) (Z = Me-amd, N,N'-dimethylacetamidinato)", "note": "ωB97M-V's reaction energy is 49 kJ/mol below CCSD(T)'s 402 (both electronic), so the main value is unsure. In ωB97M-V the triplet of Rh(Me-amd) is only 8 kJ/mol higher, which is too little to be sure of its spin. Its own record has more doubts.", "ωB97M-V": 346.7, "PBE0-D3(BJ)": 371.5, "r²SCAN-D4": 402.8, "ωB97M(2)": 399.5, "CCSD(T)": 395.4}, {"member": "Rh(iPr-amd)(cod) (Z = iPr-amd, N,N'-diisopropylacetamidinato)", "note": "Without the double hybrid the functionals' values of the reaction energy still span 49 kJ/mol, and no CCSD(T) decides between them. In ωB97M-V the triplet of Rh(iPr-amd) is only 7 kJ/mol higher, which is too little to be sure of its spin.", "ωB97M-V": 339.6, "PBE0-D3(BJ)": 362.4, "r²SCAN-D4": 388.8, "ωB97M(2)": 391.2}], "agreement": {"margin": 4.0, "all methods": {"on_each_member's_sign": {"agree": 11, "disagree": 0}, "on_each_pair's_order": {"agree": 32, "disagree": 6, "too_close_to_tell": 17}}, "PBE0-D3(BJ) against ωB97M-V": {"on_each_member's_sign": {"agree": 11, "disagree": 0}, "on_each_pair's_order": {"agree": 42, "disagree": 0, "too_close_to_tell": 13}, "mean_difference": 21.2, "mean_absolute_difference_as_percent_of_the_mean_size": 6.3, "mean_absolute_difference_in_changes_between_members_as_percent_of_their_mean_size": 16.1}, "r²SCAN-D4 against ωB97M-V": {"on_each_member's_sign": {"agree": 11, "disagree": 0}, "on_each_pair's_order": {"agree": 42, "disagree": 2, "too_close_to_tell": 11}, "mean_difference": 50.0, "mean_absolute_difference_as_percent_of_the_mean_size": 14.9, "mean_absolute_difference_in_changes_between_members_as_percent_of_their_mean_size": 37.4}, "ωB97M(2) against ωB97M-V": {"on_each_member's_sign": {"agree": 11, "disagree": 0}, "on_each_pair's_order": {"agree": 38, "disagree": 3, "too_close_to_tell": 14}, "mean_difference": 58.2, "mean_absolute_difference_as_percent_of_the_mean_size": 17.4, "mean_absolute_difference_in_changes_between_members_as_percent_of_their_mean_size": 38.7}, "CCSD(T) against ωB97M-V": {"on_each_member's_sign": {"agree": 7, "disagree": 0}, "on_each_pair's_order": {"agree": 16, "disagree": 0, "too_close_to_tell": 5}, "mean_difference": 50.0, "mean_absolute_difference_as_percent_of_the_mean_size": 15.3, "mean_absolute_difference_in_changes_between_members_as_percent_of_their_mean_size": 41.5}}}]}